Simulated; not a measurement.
{"film": "amorphous Ga–Zn oxide (Ga:Zn = 5:1)", "defect": "one added H", "method": "Plane-wave PAW DFT in VASP 6.6.1, with the potentials In_d, Ga_d_GW, Zn, O and H, at 450 eV, in a periodic amorphous cell of about 72 metal atoms, made self-consistent at the one k-point (¼, ¼, ¼). Each run begins with a rough one in PBEsol, which in a charged cell gives a BRMIX warning, as it starts from neutral atoms. Every run is a single point at a structure that r²SCAN relaxed in our DFT code, in a cell that a learned potential had quenched. A defect's structure is a minimum from a search about one site. It needn't be the lowest there, nor its charge the stable one. The cell has one defect for about 100 O, and a uniform background cancels any charge. Its O are matched to the perfect film's by the least movement, which also names any vacant site, and a distance from the defect is from the nearest of that site and its H. r²SCAN and LAK are meta-GGAs, and HSE06 is a screened hybrid. A quadrupole coupling, as NMR sees it, is C_Q = eQV_zz/h, where V_zz is the largest principal value in size of the electric field gradient at the nucleus, with the atoms at rest and no spin. η is that tensor's asymmetry, from 0 to 1, and near 1 the sign of C_Q means little. Q is 2.85783 for ²H, −25.58 for ¹⁷O, 772 for ¹¹⁵In, 107 for ⁷¹Ga and 122 for ⁶⁷Zn, in mb (Pyykkö, Mol. Phys. 116, 1328, 2018), the last good to 8%. The cores are frozen, so their polarisation is left out. The atoms described are any H, any hydroxyl's O, the nearest metal to any H on metal and, where electrons are trapped, the nearby metal or pair of metals whose spheres gain most s electrons in r²SCAN. Beside an H, those must also match the metals that hold the electrons in our DFT code. If that leaves no O or no metal, the most changed one is added, which is that within 4 Å whose 1s level the defect moves most, up or down. In, Ga and Zn count as bonded to O within 2.65, 2.35 and 2.5 Å, and to H within 2.45, 2.2 and 2.25, and H to O within 1.3.", "film's_making": "The film is modelled by 8 cubic, periodic and stoichiometric cells of 174 atoms, with no surface and no hydrogen of their own. A learned potential cooled each from a melt, at 10 K/ps from 1,900 to 700 K, at no pressure. r²SCAN relaxed the cells to zero pressure, though a cube keeps a shear stress of about 1 GPa, and aged them: it put a vacancy (neutral, and +2) or a proton at each O, or a hydride beside each metal atom, relaxed, undid that and relaxed again, and kept any form that was over 0.04 eV lower with no O–O or metal–metal bond. A wider search can still find lower ones. A sputtered or ALD film isn't made so, and its structure may differ.", "known_errors": "Against PySCF's r²SCAN with all electrons in 11 small molecules, the gradients at In, Ga and Zn were on average 10 to 12% too small with the usual potentials, and 2 to 4% with semicore ones, which free the next s and p shells. With either they were about 4% too small at O, and 3% too large at H. In four cells of amorphous InGaZnO₄, semicore potentials raised In's by 10%, Ga's by 9% and Zn's by 4%. No value here is corrected for that. In five defects' cells with the usual potentials, a cutoff of 600 eV or four k-points moved an element's in r²SCAN by under 1% on average. No larger cell was tried, and no second code has repeated a film.", "lab_check": "Against seven measured couplings of Zn, Ga and O in crystalline oxides and hydroxides, r²SCAN's median miss was 20%, which misses our bar of 15%, LAK's 20% and HSE06's 18%. r²SCAN's were 20 to 26% too small at three Ga, 43% at the one Zn, and up to 17% too large at three O. With semicore potentials, which we tried afterwards, its median miss was 18%. We found none at In or H, or in a film.", "series": "Quadrupole couplings: added H atoms in amorphous Ga–Zn oxide (Ga:Zn = 5:1)", "cell": {"name": "cell 1, site 122", "atoms_with_no_defect": "Ga60 Zn12 O102", "side_Å": 12.77, "film's_density_g/cm³": 5.2}, "charge": "−1", "hydrogen_is": "a hydroxyl", "atoms_within_4_Å_of_the_defect_or_described_below,_by_their_numbers_in_this_cell,_xyz_in_Å": "H 174: 0.00 0.00 0.00; O 84: -0.08 0.46 0.86; O 144: 0.30 -1.98 -0.80; Ga 24: -1.73 -0.32 1.49; O 90: 1.21 0.74 -1.84; Zn 67: 0.15 2.17 -1.00; Ga 26: 1.89 -0.96 -1.33; Ga 14: 1.92 0.47 1.70; Ga 39: 0.48 -2.42 1.00; O 110: -2.80 -0.43 0.02; O 77: 2.97 -0.09 0.16; O 111: 1.80 -1.51 1.84; O 92: -1.08 -2.00 1.95; O 76: -1.72 2.37 -1.25; Ga 30: -3.09 1.09 -1.16; O 118: 0.67 3.43 0.43; O 113: -2.75 -0.23 -2.48; O 98: -2.37 0.95 2.74; Ga 9: -3.18 -1.75 -1.32; Ga 47: 2.14 2.93 1.54; Ga 10: -0.59 -3.55 -1.63", "about_this_form": ["Its H is bonded as at charge +1, and metals nearby trap the two further electrons. Except in Ga-rich films with no In, such forms nearly always lie over their site's form at +1 in HSE06, even with the Fermi level at the conduction edge.", "The film doesn't go back once this defect is undone, so its changes include a lasting rearrangement."], "nuclei": [{"nucleus": "²H of atom 174", "is": "a hydroxyl's H", "neighbours_(and_how_many_O_each_metal_has)": "nearest O at 0.974 and 2.15 Å; its O has Ga at 1.92 Å (4 O), Ga at 2.17 Å (4 O)", "C_Q_MHz": {"r²SCAN": 0.272, "LAK": 0.271, "HSE06": 0.274}, "η": {"r²SCAN": 0.06, "LAK": 0.06, "HSE06": 0.06}}, {"nucleus": "¹⁷O of atom 84", "is": "a hydroxyl's O", "neighbours_(and_how_many_O_each_metal_has)": "Ga at 1.92 Å (4 O), Ga at 2.17 Å (4 O); H at 0.974 Å", "from_the_defect_Å": 0.97, "in_the_perfect_film": "Ga at 1.85 Å (4 O), Ga at 1.86 Å (4 O), Zn at 2.04 Å (4 O)", "moved_from_there_Å": 0.39, "in_the_perfect_film_in_r²SCAN": {"C_Q_MHz": 5.09, "η": 0.75}, "C_Q_MHz": {"r²SCAN": 6.25, "LAK": -6.55, "HSE06": 6.3}, "η": {"r²SCAN": 0.99, "LAK": 0.9, "HSE06": 0.97}}, {"nucleus": "⁷¹Ga of atom 47", "is": "a metal with a share of the trapped electrons", "neighbours": "O at 1.89, 1.91 and 1.95 Å; nearest metal Ga at 2.48 Å", "from_the_defect_Å": 3.94, "in_the_perfect_film": "O at 1.82, 1.85, 1.85 and 1.88 Å; nearest metal Ga at 2.92 Å", "moved_from_there_Å": 0.38, "s_electrons_gained_in_r²SCAN": 0.12, "in_the_perfect_film_in_r²SCAN": {"C_Q_MHz": 11.4, "η": 0.67}, "C_Q_MHz": {"r²SCAN": -24.5, "LAK": -25.9, "HSE06": -25.5}, "η": {"r²SCAN": 0.39, "LAK": 0.38, "HSE06": 0.39}}, {"nucleus": "⁷¹Ga of atom 14", "is": "a metal with a share of the trapped electrons", "neighbours": "O at 1.95, 1.97, 1.99 and 2.17 Å; nearest metal Ga at 2.48 Å", "from_the_defect_Å": 2.61, "in_the_perfect_film": "O at 1.82, 1.84, 1.85 and 1.85 Å; nearest metal Ga at 3.07 Å", "moved_from_there_Å": 0.39, "s_electrons_gained_in_r²SCAN": 0.06, "in_the_perfect_film_in_r²SCAN": {"C_Q_MHz": 17.1, "η": 0.17}, "C_Q_MHz": {"r²SCAN": 32.2, "LAK": 33.1, "HSE06": 32.9}, "η": {"r²SCAN": 0.77, "LAK": 0.8, "HSE06": 0.79}}], "other_atoms_within_4_Å": {"columns": "the atom (and its neighbours), its distance from the defect in Å, C_Q in MHz in the perfect film in r²SCAN, the same here in r²SCAN, LAK and HSE06, and η here in r²SCAN", "rows": ["O 144 (Ga3) 2.16 5.62 5.47 5.16 5.63 0.38", "Ga 24 (4 O) 2.30 13.4 14.6 14.9 15.3 0.63", "O 90 (Ga2Zn) 2.33 5.43 5.98 5.65 6.14 0.42", "Zn 67 (4 O) 2.39 16.5 21.6 22.1 22.2 0.52", "Ga 26 (5 O, was 4 O) 2.51 -11.0 15.4 15.6 15.8 0.81", "Ga 39 (4 O) 2.66 7.5 9.3 9.2 9.5 0.94", "O 110 (Ga3) 2.83 5.25 5.03 4.64 5.26 0.83", "O 77 (Ga3Zn, was Ga2Zn) 2.98 5.45 -1.49 -1.47 -1.51 0.95", "O 111 (Ga3) 2.98 4.85 3.82 3.58 3.97 0.42", "O 92 (Ga2Zn) 2.99 5.28 5.30 5.02 5.42 0.81", "O 76 (Ga2Zn) 3.19 4.20 4.35 3.99 4.52 0.50", "Ga 30 (5 O) 3.48 13.6 12.1 12.1 12.5 0.77", "O 118 (Ga2Zn) 3.52 4.64 4.48 4.12 4.62 0.61", "O 113 (Ga3) 3.71 5.84 5.65 5.24 5.86 0.59", "O 98 (Ga3) 3.75 6.63 6.52 6.04 6.75 0.36", "Ga 9 (5 O) 3.86 21.1 16.3 16.3 16.9 0.07", "Ga 10 (4 O) 3.95 21.2 -19.6 -19.7 -20.4 0.84"]}, "run_times": ["r²SCAN ground state, with core levels and field gradients, in VASP, 2 runs (174 to 175 atoms): 514 to 551 s each on 16 vCPUs (Intel Xeon).", "LAK ground state, with core levels and field gradients, in VASP (175 atoms): 907 s on 16 vCPUs (AMD EPYC).", "HSE06 ground state, with core levels and field gradients, in VASP (175 atoms): 3,562 s on 16 vCPUs (Intel Xeon)."]}